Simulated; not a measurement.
{"formula": "BaMgF4", "space_group": "Cmc2_1", "property": "a first look at the mean thermal expansion and, from orthorhombic up, each axis's", "method": {"name": "quasi-harmonic phonons in a learned potential, starting from the crystal as relaxed in r²SCAN", "program": "the learned potential PET-OMat", "settings": {"potential": "PET-OMat"}, "run_in": "PET-OMat", "by_quantity": ["bulk modulus: PET-OMat, Reuss's bound at 300 K, on a structure that the potential relaxed and DFT didn't", "Grüneisen parameter: PET-OMat, quasi-harmonic to first order, on a structure that the potential relaxed and DFT didn't, at 300 K", "heat capacity: PET-OMat, quasi-harmonic to first order, at constant pressure, on a structure that the potential relaxed and DFT didn't, at 300 K", "linear thermal expansion: PET-OMat, quasi-harmonic to first order, on a structure that the potential relaxed and DFT didn't, at 300 K; a mean over directions"], "in_general": "The potential, not DFT, relaxes the crystal, whose phonons are calculated with it pulled and pushed. Grüneisen's relation gives the expansion, at the volume of 0 K. A potential's phonons can change erratically with strain. Which axis expands most is often wrong. The potential gives the forces and stresses. Our own scripts relax the crystal and take its compliance and force constants by finite differences, phonopy interpolates those, and the scripts sum over the modes.", "caveats": ["This first-order formula was chosen here over the full quasi-harmonic one because it matched measured expansions better, and this crystal may have been among those compared."]}, "caution": "Some of these results are doubtful; see the notes after them.", "values": {"mean_linear_thermal_expansion_at_300_K_by_a_learned_potential_in_10⁻⁶/K": 15.9, "mean_linear_thermal_expansion_from_300_to_1000_K_by_a_learned_potential_in_10⁻⁶/K": null, "mean_Grüneisen_parameter_at_300_K_by_a_learned_potential": 1.08, "thermal_pressure_coefficient_at_300_K_by_a_learned_potential_in_MPa/K": 2.55, "Reuss_bulk_modulus_at_300_K_by_a_learned_potential_in_GPa": "52.1 (and 54.6 at 0 K without vibrations)", "heat_capacity_at_constant_pressure_at_300_K_by_a_learned_potential_in_J/(K·mol_of_atoms)": 22.4, "thermal_expansion_along_a_at_300_K_by_a_learned_potential_in_10⁻⁶/K": 30.4, "thermal_expansion_along_b_at_300_K_by_a_learned_potential_in_10⁻⁶/K": 11.7, "thermal_expansion_along_c_at_300_K_by_a_learned_potential_in_10⁻⁶/K": 5.7}, "structure": {"cell": {"a": 4.126, "b": 14.478, "c": 5.817}, "sites": [["Ba", "4a", 0, 0.1479, 0], ["Mg", "4a", 0, 0.4141, 0.0365], ["F", "4a", 0, 0.079, 0.5452], ["F", "4a", 0, 0.3039, 0.2337], ["F", "4a", 0, 0.333, 0.7719], ["F", "4a", 0, 0.4754, 0.3462]], "relaxed_in": "r²SCAN", "starting_structure": "a measured one from the Crystallography Open Database"}, "notes_on_the_results": {"notes": ["Thermal expansion, quasi-harmonic to first order, in the learned potential PET-OMat, which learned PBE. The potential itself relaxed the crystal, to 15.32 Å³ per atom, and every value here is for that structure, which DFT didn't relax. The phonons are on a dense mesh, with the crystal pulled and pushed a little. The axes are those of its cell in Cmc2_1, with a = 4.16, b = 14.88 and c = 5.94 Å. The values along them are very unsure: the length of our pulls alone can part two equivalent directions by 10 × 10⁻⁶/K, as it did when hcp Zr was treated as orthorhombic. It leaves out electrons, spins, defects, melting and other changes of phase, and any anharmonicity beyond the modes' shift with strain.", "At 300 K the mean linear coefficient is 15.9 × 10⁻⁶/K: 30.4 along a, 11.7 along b and 5.7 along c. The mean coefficient is 8.2 at 100 K, 13.8 at 200 K, 16.9 at 400 K and 17.4 at 500 K. By 700 K its length along an axis has changed by over 1.7%, beyond which this first-order theory isn't trusted. At face value, and if the crystal stays solid, it gives an average of 17.5 from 300 to 1000 K, which isn't counted as a result. The modes and the stiffness are kept as at 0 K, so a real crystal's coefficient usually rises further when hot.", "At 300 K the coefficient is the mean Grüneisen parameter, 1.08, times the heat capacity, 2.37 J/(K cm³), over three times the bulk modulus, 53.4 GPa by Reuss's bound, all at the volume that zero-point motion gives at 0 K. The first two multiply to the thermal pressure coefficient, by which the pressure rises at fixed volume: 2.55 MPa/K.", "The lowest third of the modes, at 100 cm⁻¹ on average and with 48% of their kinetic energy on F, have a Grüneisen parameter of 1.00, and add 5.5 × 10⁻⁶/K to the mean coefficient. For the middle third (227 cm⁻¹, 84% on F) those are 1.02 and 5.2, and for the highest (375 cm⁻¹, 67% on F) 1.24 and 5.3.", "If the cell were held, the thermal pressure would grow by 4.34 along a, 1.98 along b and 2.70 along c, in MPa/K. The compliances that turn that into strain, at the volume of 0 K, are S₁₁ = 12.8, S₂₂ = 16.2, S₃₃ = 16.7, S₁₂ = −2.56, S₁₃ = −7.50 and S₂₃ = −3.50 per TPa.", "Zero-point motion changes the static crystal's volume by +0.98%, and warming to 300 K by a further +0.91%. That takes the bulk modulus from the static crystal's 54.6 GPa to 52.1. The heat capacity at 300 K is 22.0 J/(K·mol of atoms) at constant volume, and 22.4 at constant pressure."], "on_the_method": {"caveats": ["The phonons are on a dense mesh, with the crystal pulled and pushed a little. The axes are those of its cell in Cmc2_1, with a = 4.16, b = 14.88 and c = 5.94 Å. The values along them are very unsure: the length of our pulls alone can part two equivalent directions by 10 × 10⁻⁶/K, as it did when hcp Zr was treated as orthorhombic. It leaves out electrons, spins, defects, melting and other changes of phase, and any anharmonicity beyond the modes' shift with strain."]}}, "run_times": {"this_calculation": ["The learned potential PET-OMat, relaxation (12 atoms): 10 s on 4 vCPUs (AMD EPYC).", "The learned potential PET-OMat, relaxation, and quasi-harmonic phonons in supercells (12-atom unit cell): 2.3 min on 4 vCPUs (AMD EPYC).", "Together these used 9.8 vCPU-minutes."]}}